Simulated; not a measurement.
{"formula": "Mg5Pd2", "space_group": "Ibam", "property": "Bader charges", "method": {"name": "r²SCAN, with Bader's analysis of the density", "program": "our DFT code", "known_error": "In our tests on over 100 crystals, our DFT code's and VASP's mean charges of an element differed by 0.01 e in the median, and by about 0.3 e at most, in perchlorates, where our DFT code's match a calculation with all the electrons."}, "notes": ["A Bader charge is not an oxidation state: in a salt it's usually smaller, and in an alloy it also counts how the atoms share the space.", "Our own script averages the atoms' charges, and gives any maximum of the density on a bond between two like atoms of a non-metal or metalloid to those atoms.", "Electrons between the atoms, as in an electride, count as an atom's unless the density has a maximum there."], "structure": {"cell": {"a": 6.8, "b": 13.176, "c": 5.8}, "sites": [["Mg", "4a", 0, 0, 0.25], ["Mg", "8g", 0, 0.2317, 0.25], ["Mg", "8j", 0.1539, 0.4165, 0], ["Pd", "8j", 0.2346, 0.6228, 0]], "relaxed_in": "r²SCAN", "starting_structure": "a calculated one from the Alexandria database"}, "values": {"mean_charges_e": {"Mg": 1.45, "Pd": -3.63}, "mean_basin_volumes_Å3": {"Mg": 7.3, "Pd": 46.6}}, "ground_state": {"method": "r²SCAN", "program": "our DFT code", "energy_above_hull_meV_per_atom": 30, "magnetic_order": "none"}, "notes_on_the_results": {"notes": ["The remaining notes are on the crystal's structure and ground state.", "The crystal lies 30 meV per atom above another structure of this formula, a measured one (COD 1535344) in space group P6_3/mmc."]}, "run_times": {"this_property": ["Our DFT code, r²SCAN single point with Bader charges (14 atoms, 360 k-points): 19 s on 16 vCPUs (Intel Xeon)."]}}